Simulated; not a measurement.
{"formula": "Na2SrZrCl8", "space_group": "P2/m", "property": "electric field gradients and quadrupole couplings", "method": {"name": "r²SCAN+rVV10", "program": "dft", "known_error": "In our tests on 74 crystals, 83 quadrupole couplings of various elements lay typically 10% from the measured ones, and within 25% four times in five, though small ones can be far off."}, "notes": ["The gradients are for atoms at rest. Vzz is the tensor's principal value of largest size. A coupling is the size of eQVzz/h, for the isotope's tabulated quadrupole moment Q (Stone, IAEA, INDC(NDS)-0833, 2021). A site's number counts its element's sites in the structure's order.", "The remaining notes are on the crystal's structure and ground state.", "The gap of a halide in r²SCAN+rVV10 is typically 25 to 35% too narrow, by our tests."], "caution": "Some of these results are doubtful; see the notes after them.", "structure": {"cell": {"a": 6.136, "b": 8.33, "c": 6.43, "beta": 91.02}, "sites": [["Na", "2i", 0, 0.2462, 0], ["Sr", "1g", 0.5, 0, 0.5], ["Zr", "1h", 0.5, 0.5, 0.5], ["Cl", "2m", 0.2294, 0, 0.155], ["Cl", "2n", 0.2617, 0.5, 0.1864], ["Cl", "4o", 0.2691, 0.2875, 0.6533]], "relaxed_in": "r²SCAN+rVV10", "starting_structure": "a calculated one from the Alexandria database"}, "values": {"sites": {"Na": {"Vzz_1e21_V_per_m2": 0.59, "asymmetry": 0.29, "isotope": "23Na", "quadrupole_coupling_size_MHz": 1.48, "highest_NQR_line_MHz": 0.751}, "Sr": {"Vzz_1e21_V_per_m2": -10.6, "asymmetry": 0.56, "isotope": "87Sr", "quadrupole_coupling_size_MHz": 77.8, "highest_NQR_line_MHz": 12.6}, "Zr": {"Vzz_1e21_V_per_m2": -2.22, "asymmetry": 0.14, "isotope": "91Zr", "quadrupole_coupling_size_MHz": 9.45, "highest_NQR_line_MHz": 2.82}, "Cl1": {"Vzz_1e21_V_per_m2": -1.65, "asymmetry": 0.48, "Vzz_axis": "at 71° to its shortest bond (to Na)", "isotope": "35Cl", "quadrupole_coupling_size_MHz": 3.25, "highest_NQR_line_MHz": 1.69}, "Cl2": {"Vzz_1e21_V_per_m2": 7.03, "asymmetry": 0.32, "Vzz_axis": "towards a neighbouring Zr", "isotope": "35Cl", "quadrupole_coupling_size_MHz": 13.9, "highest_NQR_line_MHz": 7.06}, "Cl3": {"Vzz_1e21_V_per_m2": 6.09, "asymmetry": 0.89, "Vzz_axis": "towards a neighbouring Zr", "isotope": "35Cl", "quadrupole_coupling_size_MHz": 12.0, "highest_NQR_line_MHz": 6.76}}}, "ground_state": {"method": "r²SCAN+rVV10", "program": "dft", "energy_above_hull_meV_per_atom": 62, "magnetic_order": "none"}, "notes_on_the_results": {"notes": ["By Löwdin's projections, Cl1's p orbital along the axis of Vzz holds 1.91 electrons, and the two across it 1.88 each on average; Cl2's p orbital along the axis of Vzz holds 1.76 electrons, and the two across it 1.88 each on average; Cl3's p orbital along the axis of Vzz holds 1.75 electrons, and the two across it 1.85 each on average. These counts move charge from anions to cations, so they compare only between sites with like neighbours, and to about 0.03 electron. In our tests an imbalance of under 0.2 electron followed the gradient poorly.", "Where the asymmetry is near 1, Vzz's sign and axis say little."]}, "run_times": {"this_property": ["r²SCAN+rVV10 single point with electric field gradients (12 atoms, 108 k-points): 13 s on 16 vCPUs (Intel Xeon).", "r²SCAN+rVV10 single point (12 atoms, 108 k-points): 15 s on 16 vCPUs (Intel Xeon).", "Together these used 7.5 vCPU-minutes."]}}